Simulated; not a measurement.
{"formula": "FrPu2F8", "space_group": "C2/m", "property": "magnetic ordering temperature, exchange couplings and magnons", "method": {"name": "r²SCAN+U (U = 1 eV on Pu) fit to collinear orders' energies, with a classical Monte Carlo", "program": "The DFT code and UppASD 6.0.2", "known_error": "Our tests had too few crystals with such spins to give its error."}, "notes": ["These values belong to the calculated collinear order, which may well not be the real one, and another order would have others.", "The couplings are from the energies of collinear orders, with the relaxed crystal held. 19 runs were made, in cells of up to 22 atoms. The k-meshes have 100 to 224 points.", "The Curie–Weiss temperature is much rougher than an ordering temperature, and can have the wrong sign where couplings compete.", "With the same couplings, quantum spins S would have mean-field and Curie–Weiss temperatures (S + 1)/S times as large as these classical ones.", "With a U the couplings and magnons may still be too strong. Classical spins order too low, which can hide that in the temperature.", "The remaining notes are on the crystal's structure and ground state.", "Nearly all the compounds of Fr from which the hull is built are copies of like elements' compounds, so a missing competing phase is likelier than usual.", "r²SCAN+U can choose the wrong magnetic order, or give one to a crystal that really has none."], "caution": "The crystal's structure or ground state is in some doubt; see the notes after the results.", "values": {"curie_temperature_K": null}, "structure": {"cell": {"a": 7.171, "b": 11.412, "c": 4.535, "beta": 95.24}, "sites": [["Fr", "2a", 0, 0, 0], ["Pu", "4h", 0, 0.3274, 0.5], ["F", "4g", 0, 0.2799, 0], ["F", "4i", 0.4093, 0, 0.2572], ["F", "8j", 0.1881, 0.1532, 0.5581]], "relaxed_in": "r²SCAN+U (U = 1 eV on Pu)", "starting_structure": "a guess, made by putting other elements into another crystal's structure, with its cell estimated from like compounds, by learned potentials and a fit to DFT's volumes"}, "ground_state": {"method": "r²SCAN+U", "program": "dft", "energy_above_hull_meV_per_atom": 0, "magnetic_order": "ferromagnetic", "kind_of_order_is_decided_in_this_method": false}, "notes_on_the_results": {"notes": ["Because of the f moments of Pu, none of the figures below is given as a value.", "They are fitted to E = −Σ J e·e over pairs of unit vectors, so a positive J favours parallel spins. There are 9 couplings, out to 7.9 Å, which take in those of longer bonds. Of the couplings, 3 are too small to tell from none, and taken as none. The fit has no separate term for one bond within that reach, at 6.29 Å, so its coupling is either missing or taken in by others. The fit misses the energies by 0.18 meV per spin, where those energies span 25 meV per spin. The spins are Pu 4.5 μB, by the orders' net moments. In this method it is a metal, whose couplings can reach much further than these cells show, so the fit is rougher than an insulator's. Spin–orbit coupling is left out, and the functional describes the f moments of Pu badly, so what follows may be far from the truth.", "The chief couplings in meV, each with the first atom's number of such neighbours: Pu–Pu +19.1 (1 at 3.94 Å), +0.9 (2 at 4.00 Å), +1.0 (2 at 4.53 Å), −0.25 (2 at 6.01 Å), −0.8 (2 at 7.17 Å), +1.6 (1 at 7.47 Å).", "All of one atom's couplings add up to: Pu +22.4 meV.", "Cooled in UppASD, the model ends in a spiral with a period of about 18 Å, 0.81 meV per spin below this order. That gain is 6.8% of the cooled state's energy. In that state the Pu–Pu pairs at 4.00 Å that are parallel in this order have a mean cosine of +0.31, and the Pu–Pu pairs at 7.17 Å that are parallel in this order have a mean cosine of −0.81.", "In a classical Monte Carlo (UppASD) the cooled state orders at 25 K, against 92 K in mean field. That state isn't the collinear order that was calculated. The Curie–Weiss temperature is +87 K.", "The remaining notes are on the crystal's structure and ground state.", "The ground state's moments on plutonium are the spins alone, without the orbital moments that spin–orbit coupling brings. The real moments on plutonium, and their order, may be quite different, or they may vanish.", "The magnetic order is undecided, since the lowest states are too close to rank with confidence."]}, "run_times": {"this_property": ["r²SCAN+U single point, 19 runs (spin-polarised): from 35 s (11 atoms, 224 k-points) to 7.8 min (22 atoms, 120 k-points) on 16 vCPUs, summing to 38 min.", "UppASD, classical Heisenberg Monte Carlo temperature scan with the model's ground state (2 spins and 10 couplings per cell, supercells of some thousands of spins): 35 s on 16 vCPUs (AMD EPYC).", "Together these used 10 vCPU-hours."]}}